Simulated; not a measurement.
{"formula": "Ag2Zn(CO3)2", "space_group": "R-3", "property": "phonon spectrum", "method": {"name": "harmonic phonons by finite displacements in r²SCAN", "program": "The DFT code for the forces and phonopy 4.13 for the interpolation, with our own scripts for the force constants and sums", "known_error": "In our tests of r²SCAN on insulators without moments, the highest optical frequency at Γ, without any longitudinal shift, was typically 1.3% from the measured one (91 crystals) and the entropy at 298 K 1.2% (62), with nine in ten within about 6 and 4%, but one soft polar mode was 30% too low."}, "notes": ["The force constants are from frozen waves at 4 distinct wavevectors, on a superlattice that is at least 9 Å across.", "The LO–TO splitting is from Born charges and ε∞ found by perturbation theory with r²SCAN.", "The optical frequencies at Γ are without the shift of the longitudinal modes.", "On a superlattice under 10 Å across the displacements may be off by 5% or more, since it has few of the long waves on which they rest.", "The sums over the modes are given whether or not the crystal survives to each temperature, and leave out anharmonicity and thermal expansion.", "An instability between the calculated wavevectors could be missed, as could a weak one to a uniform strain.", "The Debye temperature is that of a Debye spectrum with the same mean frequency, and can lie far from the usual one, which rests on the sound waves.", "The dispersion's lines are in the reciprocal axes of the conventional cell, and run from Γ up to the wave that doubles the primitive cell. A point with * is interpolated, which is least sure for the lowest branches, and can make a real mode imaginary. At ζ = 0 the longitudinal modes have their shift for that direction. On a superlattice under 10 Å across, a low mode with * can be off by half or more, as one was in our test of HfVGe.", "Wavevectors q are in the reciprocal axes of the conventional cell.", "The remaining notes are on the crystal's structure and ground state.", "r²SCAN puts Cu's and Ag's filled d levels too high, so such a compound's gap is typically 0.8 to 1.5 eV too narrow, and can close."], "values": {"has_imaginary_modes": false, "highest_frequency_cm-1": 1514, "optical_frequencies_at_gamma_cm-1": [69, 79, 79, 98, 110, 110, 130, 130, 170, 170, 189, 193, 234, 234, 263, 263, 287, 343, 695, 695, 699, 699, 830, 845, 1089, 1093, 1358, 1358, 1375, 1375], "highest_longitudinal_frequency_at_gamma_cm-1": 1514, "frequencies_at_zone_boundary_cm-1": {"q = (0, 0, 3/2)": [34, 34, 57, 57, 68, 96, 112, 112, 129, 148, 148, 160, 160, 191, 203, 239, 239, 259, 259, 335, 338, 694, 694, 699, 699, 835, 847, 1090, 1092, 1362, 1362, 1371, 1371], "q = (1/2, 0, 1/2)": [52, 59, 59, 71, 75, 85, 94, 107, 133, 154, 169, 175, 177, 185, 202, 257, 263, 282, 294, 306, 328, 688, 691, 698, 701, 831, 843, 1081, 1086, 1371, 1381, 1396, 1503], "q = (0, 1/2, 1)": [54, 60, 64, 68, 80, 93, 108, 118, 130, 155, 157, 171, 175, 193, 227, 241, 251, 263, 299, 316, 325, 687, 692, 698, 700, 833, 843, 1083, 1084, 1358, 1404, 1432, 1452]}, "dispersion_cm-1": {"(ζ, 0, 0)": {"ζ = 0": [0, 0, 0, 69, 79, 79, 98, 110, 112, 130, 130, 170, 189, 193, 214, 234, 234, 263, 287, 309, 343, 695, 695, 699, 699, 830, 845, 1089, 1093, 1358, 1358, 1375, 1514], "ζ = 3/4*": [43, 53, 61, 64, 74, 86, 104, 122, 141, 146, 160, 174, 176, 185, 188, 240, 256, 282, 288, 304, 329, 689, 694, 697, 701, 833, 844, 1085, 1087, 1363, 1377, 1386, 1460], "ζ = 3/2": [54, 60, 64, 68, 80, 93, 108, 118, 130, 155, 157, 171, 175, 193, 227, 241, 251, 263, 299, 316, 325, 687, 692, 698, 700, 833, 843, 1083, 1084, 1358, 1404, 1432, 1452]}, "(ζ, ζ, 0)": {"ζ = 0": [0, 0, 0, 69, 79, 79, 98, 110, 112, 130, 130, 170, 189, 193, 214, 234, 234, 263, 287, 309, 343, 695, 695, 699, 699, 830, 845, 1089, 1093, 1358, 1358, 1375, 1514], "ζ = 1/3*": [54, 58, 63, 79, 83, 85, 107, 122, 124, 154, 163, 176, 180, 201, 220, 245, 252, 275, 299, 302, 326, 692, 693, 694, 697, 832, 843, 1083, 1084, 1375, 1399, 1412, 1472], "ζ = 1/2": [54, 60, 64, 68, 80, 93, 108, 118, 130, 155, 157, 171, 175, 193, 227, 241, 251, 263, 299, 316, 325, 687, 692, 698, 700, 833, 843, 1083, 1084, 1358, 1404, 1432, 1452]}, "(0, 0, ζ)": {"ζ = 0": [0, 0, 0, 69, 79, 79, 110, 110, 130, 130, 149, 170, 170, 193, 209, 234, 234, 263, 263, 330, 343, 695, 695, 699, 699, 839, 845, 1089, 1093, 1358, 1358, 1375, 1375], "ζ = 3/4*": [20, 20, 60, 69, 70, 70, 110, 110, 139, 139, 143, 166, 166, 192, 206, 236, 236, 261, 261, 332, 341, 695, 695, 699, 699, 837, 846, 1089, 1093, 1360, 1360, 1373, 1373], "ζ = 3/2": [34, 34, 57, 57, 68, 96, 112, 112, 129, 148, 148, 160, 160, 191, 203, 239, 239, 259, 259, 335, 338, 694, 694, 699, 699, 835, 847, 1090, 1092, 1362, 1362, 1371, 1371]}}, "density_of_states": {"bin_width_cm-1": 100, "percent_of_modes": [19, 24, 15, 6, 0, 0, 11, 1, 6, 0, 6, 0, 0, 7, 5, 0]}, "mean_frequency_cm-1": 477, "mean_frequency_by_element_cm-1": {"Ag": 83, "Zn": 162, "C": 981, "O": 493}, "debye_temperature_of_the_mean_frequency_K": 916, "widest_gap_cm-1": 344, "branch_groups": [{"branches": 21, "range_cm-1": [0, 343], "kinetic_energy_percent": {"O": 51, "Ag": 29, "Zn": 14}}, {"branches": 4, "range_cm-1": [687, 701], "kinetic_energy_percent": {"O": 92}}, {"branches": 2, "range_cm-1": [830, 847], "kinetic_energy_percent": {"C": 77, "O": 23}}, {"branches": 2, "range_cm-1": [1081, 1093], "kinetic_energy_percent": {"O": 100}}, {"branches": 4, "range_cm-1": [1356, 1514], "kinetic_energy_percent": {"C": 74, "O": 26}}], "zero_point_energy_meV_per_atom": 88.8, "vibrational_free_energy_meV_per_atom": {"50 K": 88, "100 K": 85, "200 K": 72, "298 K": 52, "600 K": -43, "1000 K": -220}, "vibrational_entropy_J_per_K_mol_atoms": {"50 K": 3.0, "100 K": 8.3, "200 K": 16.9, "298 K": 23.1, "600 K": 36.6, "1000 K": 48.0}, "isochoric_heat_capacity_J_per_K_mol_atoms": {"50 K": 5.2, "100 K": 10.1, "200 K": 14.5, "298 K": 17.0, "600 K": 21.3, "1000 K": 23.3}, "isochoric_specific_heat_at_298_K_J_per_g_K": 0.465, "mean_on_site_force_constant_N_per_m": {"Ag": 58, "Zn": 123, "C": 837, "O": 371}, "rms_displacement_along_one_axis_at_298_K_Å": {"Ag": 0.131, "Zn": 0.106, "C": 0.106, "O": 0.127}, "rms_displacement_along_one_axis_at_0_K_Å": {"Ag": 0.048, "Zn": 0.045, "C": 0.054, "O": 0.065}, "rms_displacement_by_axis_at_298_K_Å": {"Ag": {"c": 0.144, "perpendicular to c": 0.123}, "Zn": {"c": 0.116, "perpendicular to c": 0.1}, "C": {"c": 0.122, "perpendicular to c": 0.098}, "O": {"c": 0.152, "perpendicular to c": 0.112}}}, "structure": {"cell": {"a": 4.954, "c": 17.21}, "sites": [["Ag", "6c", 0, 0, 0.1937], ["Zn", "3a", 0, 0, 0], ["C", "6c", 0, 0, 0.4036], ["O", "18f", 0.0585, 0.2842, 0.5949]], "relaxed_in": "r²SCAN", "starting_structure": "a calculated one, made by putting other elements into a structure from the Materials Project or the Crystallography Open Database and relaxing it with the learned potential PET-OMat"}, "ground_state": {"method": "r²SCAN", "program": "dft", "energy_above_hull_meV_per_atom": 35, "magnetic_order": "none"}, "notes_on_the_results": {"notes": ["The zone's boundary is listed only where a wave doubles the cell. The softest mode there has 37% of its kinetic energy on Ag, 30% on O and 26% on Zn, and moves the atoms mostly perpendicular to c. Zn moves furthest."]}, "run_times": {"this_property": ["r²SCAN single point, 13 runs (11 atoms, 200 k-points): 12 to 24 s each on 4 vCPUs (AMD EPYC), summing to 4.8 min.", "r²SCAN single point, 42 runs (22 atoms, 100 k-points): 7 to 20 s each on 16 vCPUs (AMD EPYC), summing to 9.1 min.", "r²SCAN DFPT permittivity and Born charges with their ground state (11 atoms, 196 k-points, further k-points of its own for the field's response): 15 s on 16 vCPUs (AMD EPYC).", "phonopy, phonon spectrum and thermal properties from given force constants (11 atoms): 6 s on 4 vCPUs (AMD EPYC).", "phonopy, phonon density of states from given force constants (11 atoms): 3 s on 4 vCPUs (AMD EPYC).", "phonopy, phonon dispersion from given force constants (11 atoms): 1 s on 4 vCPUs (AMD EPYC).", "Together these used 2.8 vCPU-hours."]}}